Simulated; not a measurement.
{"material": "TiPt₈ on 4H-SiC(000-1)", "family": "contacts to silicon carbide", "design": {"semiconductor": "4H-SiC", "face": "(000-1)", "contact": "TiPt8"}, "name": "TiPt₈ on 4H-SiC(000-1)", "semiconductor": "4H-SiC", "semiconductor_face": "(000-1)", "contact": "TiPt8", "contact_structure": "relaxed from COD 1522696", "contact_space_group": "I4/mmm", "spin": "none, so any magnetic order is left out", "terminating_element": null, "segregated_element": null, "method": "Periodic cells of alternating semiconductor and contact, each with two interfaces and its own orientation of the contact, which takes the strain. The learned potential PET-MAD chose each cell's endings and arrangement. Our DFT code then relaxed all but the semiconductor's middle in r²SCAN (PAW, 480 eV). A barrier joins r²SCAN's Fermi level to the bulk's HSE06 band edges through the electrostatic potential in that middle, with spin–orbit coupling in the valence edge. It is the named face's, and the interface energy is the mean of that face's and the opposite one's. The interface energy is against the bulk semiconductor and the strained contact, whose strain energy is the learned potential's, at the chemical potentials given, which are in the middle of any range that is left free, and against the pure element for any added atoms. That with no reservoir has each cell at the potentials that favour it least, of those that the two crystals allow. A relaxation has settled once its forces are under 0.12 eV/Å and the next step promises under 0.03 eV, or once they are under 0.35 eV/Å and two steps have gained under 0.03 eV.", "check_against_measurements": {"summary": "This method failed its comparison with measurements on such contacts. Against 8 published barriers of cleanly laid or reacted contacts on bare 6H-SiC, it was 0.39 eV off (root mean square), and 0.18 eV too high on average. Seven more, on oxygen-covered 3C-SiC, were 0.71 eV too low. Over all 15, the difference between two contacts was 0.51 eV off, which is worse than the 0.41 eV of predicting none, and had the right sign in only 12 of 23 pairs that differ by 0.2 eV or more. Most compounds, and interface energies, are unchecked. The calculated gaps are 0.11 to 0.14 eV under the measured ones in Hara's thesis (Kyoto University). So these values are this method's, and aren't known to be a real contact's.", "properties": {}}, "notes": ["on this polar face the barrier is rough, as the potential's slope in the semiconductor's middle is followed in a straight line to the face", "every interface is clean and at 0 K; the search lets the outer 3 to 4 Å of each crystal mix, which for a reactive metal can take up most or all of the contact, as that may be only 11 Å thick", "the search is short and can miss the lowest arrangement, and the barriers have no image lowering or band bending", "the k-mesh is shifted to leave out the zone's centre, so states at a band's very edge aren't sampled; a negative barrier means that the Fermi level lies in the band, and its size is rough", "VASP supplied the band edges' small steps from the k-mesh to the true extrema, and the spin–orbit shift", "the search could add or remove outer atoms, so the element that meets the contact needn't be the one that usually ends this face"], "caution": "Some of these results are doubtful; see the notes after them.", "electron_barrier_eV": 1.1, "hole_barrier_eV": 2.04, "hse06_band_gap_eV": 3.14, "interface_energy_J_per_m2": 0.38, "interface_energy_with_no_reservoir_J_per_m2": 1.03, "values_are": "means over the cells", "cells_without_a_result": 0, "barrier_standard_error_eV": 0.39, "barrier_standard_error_is": "from these cells' scatter", "chemical_potentials_against_the_elements_eV": {"Si": -0.36, "C": -0.36, "Ti": -2.2, "Pt": -0.28}, "cells": [{"contact_face": "(110)", "contact_strains_percent": [0.3, -5.7], "area_angstrom2": 65.5, "formula": "C64Pt54Si74Ti6", "electron_barrier_eV": 0.71, "hole_barrier_eV": 2.43, "interface_energy_J_per_m2": 0.21, "rough_electron_barrier_at_the_opposite_face_eV": 1.92, "k_mesh": [4, 4, 1], "largest_force_eV_per_angstrom": 0.083, "relaxation_settled": true, "thickest_mixed_layer_angstrom": 0.7, "contact_atoms": 60, "contact_atoms_over_3.6_angstrom_from_the_semiconductors": 39, "structure_from_the_learned_potential": {"lattice_angstrom": [[-3.076, 5.327, 0.0], [-7.689, -7.991, 0.0], [4.059, 1.959, 36.545]], "species": ["Ti", "Ti", "Pt", "Ti", "Pt", "Pt", "Pt", "Pt", "Pt", "Si", "Si", "Pt", "Pt", "Pt", "Pt", "Pt", "Pt", "Pt", "Pt", "Si", "Si", "Si", "Si", "Si", "Si", "Si", "Si", "C", "C", "C", "C", "C", "C", "C", "C", "Si", "Si", "Si", "Si", "Si", "Si", "Si", "Si", "C", "C", "C", "C", "C", "C", "C", "C", "Si", "Si", "Si", "Si", "Si", "Si", "Si", "Si", "C", "C", "C", "C", "C", "C", "C", "C", "Si", "Si", "Si", "Si", "Si", "Si", "Si", "Si", "C", "C", "C", "C", "C", "C", "C", "C", "Si", "Si", "Si", "Si", "Si", "Si", "Si", "Si", "C", "C", "C", "C", "C", "C", "C", "C", "Si", "Si", "Si", "Si", "Si", "Si", "Si", "Si", "C", "C", "C", "C", "C", "C", "C", "C", "Si", "Si", "Si", "Si", "Si", "Si", "Si", "Si", "C", "C", "C", "C", "C", "C", "C", "C", "Si", "Si", "Si", "Si", "Si", "Si", "Si", "Si", "C", "C", "C", "C", "C", "C", "C", "C", "Si", "Si", "Si", "Si", "Si", "Si", "Si", "Si", "Pt", "Pt", "Pt", "Pt", "Pt", "Pt", "Pt", "Pt", "Pt", "Pt", "Pt", "Pt", "Pt", "Pt", "Pt", "Pt", "Ti", "Ti", "Ti", "Pt", "Pt", "Pt", "Pt", "Pt", "Pt", "Pt", "Pt", "Pt", "Pt", "Pt", "Pt", "Pt", "Pt", "Pt", "Pt", "Pt", "Pt", "Pt", "Pt", "Pt", "Pt", "Pt", "Pt"], "cartesian_positions_angstrom": [[-5.924, 1.239, -15.212], [-8.527, -1.462, -15.165], [-5.478, -4.219, -15.113], [-3.331, 3.827, -15.053], [-3.271, 1.213, -14.987], [-2.868, -1.558, -15.037], [-8.074, -6.85, -14.921], [-8.399, -4.011, -14.852], [-5.804, -1.427, -14.866], [-4.53, -0.028, -13.224], [-5.874, -3.406, -12.999], [-4.427, 2.465, -12.816], [-1.697, 2.469, -12.776], [-6.676, -5.555, -12.789], [-6.845, 0.238, -12.787], [-10.309, -2.974, -12.71], [-7.766, -2.271, -12.685], [-2.255, -0.122, -12.628], [-3.95, -2.322, -12.599], [-6.2, 0.022, -10.464], [-4.592, 2.658, -10.449], [-1.556, 2.661, -10.448], [-6.198, -5.339, -10.45], [-3.066, 5.299, -10.406], [-2.997, -0.029, -10.394], [-7.708, -2.626, -10.367], [-4.583, -2.626, -10.366], [-4.6, 0.855, -9.841], [-7.713, -4.42, -9.788], [-6.148, -1.747, -9.776], [-4.654, -4.425, -9.778], [-3.079, 3.535, -9.749], [-1.503, 0.896, -9.741], [-9.246, -1.761, -9.734], [-3.032, -1.785, -9.714], [-4.611, 0.878, -7.913], [-7.698, -4.43, -7.887], [-3.077, 3.549, -7.869], [-4.626, -4.436, -7.886], [-6.151, -1.761, -7.881], [-1.528, 0.894, -7.86], [-9.236, -1.767, -7.858], [-3.057, -1.778, -7.85], [-3.082, 1.769, -7.257], [-6.148, 1.764, -7.261], [-6.159, -3.541, -7.259], [-4.608, -0.887, -7.254], [-9.231, -3.548, -7.246], [-7.692, -0.881, -7.25], [-7.69, -6.199, -7.238], [-1.527, -0.882, -7.231], [-7.69, -6.208, -5.35], [-6.153, -3.547, -5.36], [-4.613, -0.885, -5.358], [-9.227, -3.55, -5.354], [-7.69, -0.884, -5.356], [-6.149, 1.771, -5.362], [-1.534, -0.886, -5.347], [-3.079, 1.774, -5.359], [-9.228, -1.773, -4.719], [-4.615, -4.436, -4.723], [-3.076, -1.778, -4.723], [-7.688, -4.434, -4.717], [-6.152, -1.773, -4.722], [-4.614, 0.887, -4.719], [-3.074, 3.55, -4.718], [-1.539, 0.891, -4.717], [-9.227, -1.776, -2.832], [-4.614, -4.44, -2.832], [-3.076, -1.776, -2.832], [-7.69, -4.44, -2.832], [-6.152, -1.776, -2.832], [-4.614, 0.888, -2.832], [-3.076, 3.552, -2.832], [-1.538, 0.888, -2.832], [-7.69, -2.664, -2.209], [-6.152, 0.0, -2.209], [-4.614, 2.664, -2.209], [-6.152, -5.327, -2.209], [-4.614, -2.664, -2.209], [-3.076, 0.0, -2.209], [-1.538, 2.664, -2.209], [0.0, 0.0, -2.209], [-7.69, -2.664, -0.315], [-6.152, 0.0, -0.315], [-4.614, 2.664, -0.315], [-6.152, -5.327, -0.315], [-4.614, -2.664, -0.315], [-3.076, 0.0, -0.315], [-1.538, 2.664, -0.315], [0.0, 0.0, -0.315], [-9.227, -1.776, 0.315], [-4.614, -4.44, 0.315], [-3.076, -1.776, 0.315], [-7.69, -4.44, 0.315], [-6.152, -1.776, 0.315], [-4.614, 0.888, 0.315], [-3.076, 3.552, 0.315], [-1.538, 0.888, 0.315], [-9.227, -1.776, 2.203], [-4.614, -4.44, 2.203], [-3.076, -1.776, 2.203], [-7.69, -4.44, 2.203], [-6.152, -1.776, 2.203], [-4.614, 0.888, 2.203], [-3.076, 3.552, 2.203], [-1.538, 0.888, 2.203], [-7.69, -6.215, 2.826], [-6.152, -3.552, 2.826], [-4.614, -0.888, 2.826], [-9.227, -3.552, 2.826], [-7.69, -0.888, 2.826], [-6.152, 1.776, 2.826], [-1.538, -0.888, 2.826], [-3.076, 1.776, 2.826], [-7.686, -6.215, 4.71], [-6.148, -3.552, 4.722], [-4.615, -0.886, 4.718], [-9.226, -3.55, 4.713], [-7.689, -0.891, 4.722], [-6.152, 1.771, 4.718], [-1.539, -0.888, 4.702], [-3.081, 1.776, 4.706], [-9.227, -1.776, 5.367], [-4.614, -4.447, 5.376], [-3.077, -1.778, 5.343], [-7.688, -4.44, 5.359], [-6.149, -1.777, 5.376], [-4.616, 0.888, 5.368], [-3.076, 3.552, 5.334], [-1.539, 0.892, 5.325], [-1.542, 0.886, 7.187], [-3.085, 3.556, 7.2], [-3.065, -1.774, 7.215], [-7.693, -4.446, 7.237], [-9.239, -1.781, 7.254], [-6.143, -1.781, 7.264], [-4.615, -4.455, 7.264], [-4.608, 0.892, 7.259], [-3.063, 0.002, 7.838], [-0.021, -0.001, 7.836], [-1.552, 2.657, 7.84], [-4.608, 2.675, 7.862], [-4.591, -2.675, 7.874], [-7.691, -2.672, 7.883], [-6.145, -0.003, 7.915], [-6.168, -5.335, 7.912], [-0.32, -0.13, 9.688], [-1.591, 2.66, 9.69], [-2.784, -0.058, 9.691], [-4.532, 2.963, 9.722], [-4.496, -2.68, 9.725], [-7.724, -2.698, 9.741], [-6.107, 0.03, 9.786], [-6.253, -5.335, 9.792], [-4.417, -0.85, 11.059], [-9.401, -3.516, 11.062], [-7.714, -0.89, 11.136], [-6.088, -3.482, 11.151], [-3.111, 1.757, 11.167], [-7.856, -6.321, 11.183], [-5.95, 1.873, 11.192], [-1.674, 0.453, 13.316], [-4.537, 3.139, 13.319], [-7.14, 0.48, 13.425], [-6.768, -4.877, 13.422], [-4.225, -2.213, 13.415], [-9.685, -2.192, 13.42], [-4.437, 0.474, 13.412], [-6.954, -2.2, 13.447], [-9.465, -4.874, 13.414], [-5.684, -0.868, 15.375], [-8.22, -3.551, 15.382], [-3.108, 1.787, 15.335], [-2.99, -0.812, 15.371], [-5.556, -3.488, 15.437], [-8.12, -6.173, 15.417], [-5.778, 1.758, 15.412], [-8.347, -0.924, 15.432], [-3.23, 4.391, 15.374], [-4.387, 0.453, 17.355], [-6.942, -2.2, 17.379], [-1.829, 3.111, 17.348], [-7.104, 0.455, 17.433], [-9.667, -2.221, 17.42], [-4.544, 3.111, 17.412], [-4.23, -2.191, 17.428], [-6.796, -4.865, 17.445], [-1.675, 0.451, 17.416], [-5.848, 1.77, 19.468], [-8.38, -0.857, 19.501], [-3.258, 4.443, 19.456], [-5.495, -3.515, 19.548], [-8.086, -6.209, 19.502], [-2.966, -0.881, 19.52], [-5.679, -0.878, 19.585], [-8.204, -3.528, 19.51], [-3.09, 1.754, 19.521]]}, "structure_relaxed_in_r2scan": {"lattice_angstrom": [[-3.076, 5.327, 0.0], [-7.689, -7.991, 0.0], [4.052, 1.974, 36.572]], "species": ["Ti", "Ti", "Pt", "Ti", "Pt", "Pt", "Pt", "Pt", "Pt", "Si", "Si", "Pt", "Pt", "Pt", "Pt", "Pt", "Pt", "Pt", "Pt", "Si", "Si", "Si", "Si", "Si", "Si", "Si", "Si", "C", "C", "C", "C", "C", "C", "C", "C", "Si", "Si", "Si", "Si", "Si", "Si", "Si", "Si", "C", "C", "C", "C", "C", "C", "C", "C", "Si", "Si", "Si", "Si", "Si", "Si", "Si", "Si", "C", "C", "C", "C", "C", "C", "C", "C", "Si", "Si", "Si", "Si", "Si", "Si", "Si", "Si", "C", "C", "C", "C", "C", "C", "C", "C", "Si", "Si", "Si", "Si", "Si", "Si", "Si", "Si", "C", "C", "C", "C", "C", "C", "C", "C", "Si", "Si", "Si", "Si", "Si", "Si", "Si", "Si", "C", "C", "C", "C", "C", "C", "C", "C", "Si", "Si", "Si", "Si", "Si", "Si", "Si", "Si", "C", "C", "C", "C", "C", "C", "C", "C", "Si", "Si", "Si", "Si", "Si", "Si", "Si", "Si", "C", "C", "C", "C", "C", "C", "C", "C", "Si", "Si", "Si", "Si", "Si", "Si", "Si", "Si", "Pt", "Pt", "Pt", "Pt", "Pt", "Pt", "Pt", "Pt", "Pt", "Pt", "Pt", "Pt", "Pt", "Pt", "Pt", "Pt", "Ti", "Ti", "Ti", "Pt", "Pt", "Pt", "Pt", "Pt", "Pt", "Pt", "Pt", "Pt", "Pt", "Pt", "Pt", "Pt", "Pt", "Pt", "Pt", "Pt", "Pt", "Pt", "Pt", "Pt", "Pt", "Pt", "Pt"], "cartesian_positions_angstrom": [[-5.912, 1.23, -15.218], [-8.504, -1.468, -15.183], [-5.47, -4.223, -15.106], [-3.334, 3.814, -15.075], [-3.246, 1.203, -15.0], [-2.86, -1.565, -15.034], [-8.049, -6.848, -14.906], [-8.422, -3.999, -14.818], [-5.785, -1.443, -14.885], [-4.51, -0.02, -13.262], [-5.896, -3.441, -12.997], [-4.454, 2.439, -12.836], [-1.727, 2.431, -12.783], [-6.676, -5.591, -12.793], [-6.836, 0.213, -12.792], [-10.291, -2.995, -12.701], [-7.761, -2.269, -12.667], [-2.243, -0.173, -12.634], [-3.982, -2.342, -12.608], [-6.202, 0.021, -10.46], [-4.598, 2.66, -10.457], [-1.558, 2.667, -10.447], [-6.201, -5.336, -10.44], [-3.07, 5.303, -10.401], [-2.998, -0.03, -10.4], [-7.709, -2.618, -10.359], [-4.583, -2.623, -10.364], [-4.602, 0.857, -9.847], [-7.72, -4.416, -9.786], [-6.146, -1.746, -9.766], [-4.656, -4.423, -9.775], [-3.084, 3.538, -9.751], [-1.506, 0.903, -9.742], [-9.25, -1.76, -9.726], [-3.031, -1.782, -9.712], [-4.611, 0.875, -7.918], [-7.703, -4.428, -7.886], [-3.081, 3.549, -7.874], [-4.63, -4.435, -7.888], [-6.149, -1.761, -7.878], [-1.529, 0.894, -7.862], [-9.24, -1.765, -7.855], [-3.057, -1.778, -7.853], [-3.083, 1.769, -7.253], [-6.149, 1.762, -7.258], [-6.163, -3.542, -7.251], [-4.607, -0.888, -7.247], [-9.237, -3.547, -7.238], [-7.694, -0.882, -7.243], [-7.695, -6.198, -7.229], [-1.53, -0.882, -7.225], [-7.692, -6.207, -5.347], [-6.156, -3.547, -5.359], [-4.614, -0.886, -5.357], [-9.23, -3.55, -5.352], [-7.691, -0.884, -5.355], [-6.151, 1.77, -5.363], [-1.535, -0.886, -5.346], [-3.081, 1.773, -5.359], [-9.228, -1.772, -4.714], [-4.616, -4.436, -4.718], [-3.076, -1.778, -4.718], [-7.69, -4.434, -4.711], [-6.152, -1.772, -4.716], [-4.615, 0.887, -4.715], [-3.075, 3.549, -4.713], [-1.539, 0.892, -4.713], [-9.227, -1.776, -2.832], [-4.614, -4.44, -2.832], [-3.076, -1.776, -2.832], [-7.69, -4.44, -2.832], [-6.152, -1.776, -2.832], [-4.614, 0.888, -2.832], [-3.076, 3.552, -2.832], [-1.538, 0.888, -2.832], [-7.69, -2.664, -2.209], [-6.152, 0.0, -2.209], [-4.614, 2.664, -2.209], [-6.152, -5.327, -2.209], [-4.614, -2.664, -2.209], [-3.076, 0.0, -2.209], [-1.538, 2.664, -2.209], [0.0, 0.0, -2.209], [-7.69, -2.664, -0.315], [-6.152, 0.0, -0.315], [-4.614, 2.664, -0.315], [-6.152, -5.327, -0.315], [-4.614, -2.664, -0.315], [-3.076, 0.0, -0.315], [-1.538, 2.664, -0.315], [0.0, 0.0, -0.315], [-9.227, -1.776, 0.315], [-4.614, -4.44, 0.315], [-3.076, -1.776, 0.315], [-7.69, -4.44, 0.315], [-6.152, -1.776, 0.315], [-4.614, 0.888, 0.315], [-3.076, 3.552, 0.315], [-1.538, 0.888, 0.315], [-9.227, -1.776, 2.203], [-4.614, -4.44, 2.203], [-3.076, -1.776, 2.203], [-7.69, -4.44, 2.203], [-6.152, -1.776, 2.203], [-4.614, 0.888, 2.203], [-3.076, 3.552, 2.203], [-1.538, 0.888, 2.203], [-7.69, -6.215, 2.826], [-6.152, -3.552, 2.826], [-4.614, -0.888, 2.826], [-9.227, -3.552, 2.826], [-7.69, -0.888, 2.826], [-6.152, 1.776, 2.826], [-1.538, -0.888, 2.826], [-3.076, 1.776, 2.826], [-7.686, -6.214, 4.712], [-6.149, -3.552, 4.727], [-4.617, -0.885, 4.721], [-9.226, -3.55, 4.716], [-7.689, -0.891, 4.727], [-6.154, 1.772, 4.72], [-1.54, -0.888, 4.704], [-3.083, 1.775, 4.706], [-9.228, -1.776, 5.364], [-4.613, -4.446, 5.374], [-3.077, -1.776, 5.342], [-7.687, -4.44, 5.357], [-6.148, -1.775, 5.376], [-4.618, 0.89, 5.361], [-3.076, 3.551, 5.328], [-1.54, 0.894, 5.319], [-1.541, 0.896, 7.184], [-3.081, 3.558, 7.198], [-3.068, -1.77, 7.22], [-7.69, -4.44, 7.242], [-9.239, -1.78, 7.258], [-6.144, -1.774, 7.273], [-4.611, -4.451, 7.269], [-4.612, 0.898, 7.254], [-3.062, 0.014, 7.822], [-0.025, 0.0, 7.823], [-1.55, 2.664, 7.842], [-4.605, 2.68, 7.85], [-4.59, -2.669, 7.874], [-7.69, -2.668, 7.884], [-6.139, 0.006, 7.913], [-6.166, -5.334, 7.903], [-0.329, -0.15, 9.678], [-1.581, 2.67, 9.709], [-2.803, 0.01, 9.681], [-4.486, 2.937, 9.725], [-4.513, -2.686, 9.735], [-7.727, -2.702, 9.757], [-6.08, 0.038, 9.801], [-6.238, -5.365, 9.793], [-4.377, -0.855, 11.06], [-9.414, -3.502, 11.077], [-7.675, -0.883, 11.13], [-6.094, -3.518, 11.14], [-3.091, 1.762, 11.214], [-7.836, -6.351, 11.168], [-5.937, 1.903, 11.183], [-1.653, 0.445, 13.357], [-4.555, 3.129, 13.35], [-7.127, 0.473, 13.42], [-6.787, -4.875, 13.408], [-4.235, -2.222, 13.427], [-9.676, -2.184, 13.44], [-4.419, 0.462, 13.435], [-6.95, -2.203, 13.435], [-9.479, -4.87, 13.442], [-5.679, -0.873, 15.386], [-8.229, -3.545, 15.394], [-3.106, 1.786, 15.365], [-2.994, -0.828, 15.387], [-5.568, -3.497, 15.435], [-8.126, -6.168, 15.427], [-5.775, 1.758, 15.426], [-8.343, -0.916, 15.43], [-3.244, 4.402, 15.394], [-4.386, 0.447, 17.391], [-6.942, -2.195, 17.4], [-1.828, 3.113, 17.371], [-7.099, 0.456, 17.427], [-9.668, -2.213, 17.423], [-4.539, 3.107, 17.436], [-4.23, -2.199, 17.429], [-6.8, -4.865, 17.442], [-1.681, 0.447, 17.429], [-5.846, 1.769, 19.491], [-8.378, -0.846, 19.514], [-3.249, 4.445, 19.473], [-5.484, -3.521, 19.55], [-8.07, -6.21, 19.514], [-2.97, -0.891, 19.546], [-5.685, -0.884, 19.628], [-8.202, -3.519, 19.545], [-3.08, 1.752, 19.559]]}}, {"contact_face": "(211)", "contact_strains_percent": [0.4, -3.1], "area_angstrom2": 49.2, "formula": "C54Pt38Si61Ti4", "electron_barrier_eV": 1.49, "hole_barrier_eV": 1.65, "interface_energy_J_per_m2": 0.54, "rough_electron_barrier_at_the_opposite_face_eV": 1.84, "k_mesh": [4, 4, 1], "largest_force_eV_per_angstrom": 0.077, "relaxation_settled": true, "thickest_mixed_layer_angstrom": 2.6, "contact_atoms": 42, "contact_atoms_over_3.6_angstrom_from_the_semiconductors": 22, "structure_from_the_learned_potential": {"lattice_angstrom": [[-6.152, 0.0, 0.0], [-1.538, -7.991, 0.0], [-1.248, 1.903, 38.512]], "species": ["Pt", "Pt", "Pt", "Pt", "Pt", "Pt", "Ti", "Pt", "Pt", "Pt", "Pt", "Pt", "Si", "Si", "Si", "Si", "Si", "Si", "Si", "C", "C", "C", "C", "C", "C", "Si", "Si", "Si", "Si", "Si", "Si", "C", "C", "C", "C", "C", "C", "Si", "Si", "Si", "Si", "Si", "Si", "C", "C", "C", "C", "C", "C", "Si", "Si", "Si", "Si", "Si", "Si", "C", "C", "C", "C", "C", "C", "Si", "Si", "Si", "Si", "Si", "Si", "C", "C", "C", "C", "C", "C", "Si", "Si", "Si", "Si", "Si", "Si", "C", "C", "C", "C", "C", "C", "Si", "Si", "Si", "Si", "Si", "Si", "C", "C", "C", "C", "C", "C", "Si", "Si", "Si", "Si", "Si", "Si", "C", "C", "C", "C", "C", "C", "Si", "Si", "Si", "Si", "Si", "Si", "C", "C", "C", "C", "C", "C", "Si", "Si", "Si", "Si", "Si", "Pt", "Pt", "Pt", "Pt", "Pt", "Pt", "Si", "Pt", "Pt", "Pt", "Pt", "Pt", "Ti", "Pt", "Pt", "Pt", "Pt", "Pt", "Pt", "Pt", "Ti", "Pt", "Pt", "Pt", "Pt", "Pt", "Pt", "Pt", "Pt", "Ti", "Pt"], "cartesian_positions_angstrom": [[-4.217, -2.883, -15.477], [-3.758, -0.223, -15.496], [-4.615, -5.533, -15.382], [-7.256, -6.353, -14.748], [-6.603, -3.76, -14.525], [-6.123, -1.046, -14.148], [-3.507, -7.395, -13.917], [-1.942, -2.416, -12.812], [-2.768, -5.173, -12.774], [-4.57, -3.04, -12.722], [-5.524, -5.615, -12.707], [-3.778, -0.439, -12.588], [-7.375, -7.15, -12.505], [-1.562, -2.641, -10.498], [-3.07, -5.32, -10.454], [-4.599, -2.688, -10.429], [-6.078, -5.348, -10.407], [-3.135, -0.029, -10.377], [-1.542, -7.941, -10.326], [-6.158, -1.764, -9.837], [-1.502, -4.436, -9.838], [-3.124, -7.097, -9.779], [-3.081, -1.795, -9.736], [-4.58, -4.441, -9.734], [-6.152, -7.09, -9.672], [-1.529, -4.433, -7.915], [-6.153, -1.772, -7.908], [-3.092, -7.094, -7.879], [-3.075, -1.782, -7.867], [-4.601, -4.439, -7.864], [-6.153, -7.096, -7.826], [-6.149, -3.544, -7.268], [-1.536, -0.883, -7.258], [-1.552, -6.202, -7.253], [-3.061, -3.555, -7.248], [-4.619, -0.895, -7.244], [-4.614, -6.209, -7.222], [-3.068, -3.551, -5.358], [-1.535, -0.886, -5.36], [-1.544, -6.208, -5.358], [-6.152, -3.548, -5.366], [-4.617, -0.893, -5.354], [-4.612, -6.212, -5.342], [-1.534, -4.437, -4.718], [-6.154, -1.777, -4.719], [-6.156, -7.103, -4.721], [-4.613, -4.433, -4.72], [-3.074, -1.774, -4.722], [-3.075, -7.103, -4.716], [-1.538, -4.44, -2.832], [-6.152, -1.776, -2.832], [-6.152, -7.103, -2.832], [-4.614, -4.44, -2.832], [-3.076, -1.776, -2.832], [-3.076, -7.103, -2.832], [-6.152, -5.327, -2.209], [-4.614, -2.664, -2.209], [-3.076, 0.0, -2.209], [-3.076, -5.327, -2.209], [-1.538, -2.664, -2.209], [0.0, 0.0, -2.209], [-6.152, -5.327, -0.315], [-4.614, -2.664, -0.315], [-3.076, 0.0, -0.315], [-3.076, -5.327, -0.315], [-1.538, -2.664, -0.315], [0.0, 0.0, -0.315], [-1.538, -4.44, 0.315], [-6.152, -1.776, 0.315], [-6.152, -7.103, 0.315], [-4.614, -4.44, 0.315], [-3.076, -1.776, 0.315], [-3.076, -7.103, 0.315], [-1.538, -4.44, 2.203], [-6.152, -1.776, 2.203], [-6.152, -7.103, 2.203], [-4.614, -4.44, 2.203], [-3.076, -1.776, 2.203], [-3.076, -7.103, 2.203], [-3.076, -3.552, 2.826], [-1.538, -0.888, 2.826], [-1.538, -6.215, 2.826], [-6.152, -3.552, 2.826], [-4.614, -0.888, 2.826], [-4.614, -6.215, 2.826], [-3.075, -3.551, 4.717], [-1.539, -0.888, 4.724], [-1.54, -6.217, 4.721], [-6.15, -3.55, 4.72], [-4.615, -0.89, 4.721], [-4.615, -6.218, 4.724], [-1.538, -4.438, 5.345], [-6.152, -1.775, 5.36], [-6.156, -7.109, 5.354], [-4.61, -4.439, 5.347], [-3.078, -1.777, 5.356], [-3.076, -7.106, 5.361], [-1.538, -4.44, 7.227], [-4.604, -4.44, 7.233], [-6.16, -7.114, 7.24], [-3.081, -1.779, 7.243], [-6.152, -1.776, 7.251], [-3.076, -7.105, 7.254], [-6.148, -5.332, 7.822], [-3.065, -5.326, 7.865], [-1.542, -2.664, 7.869], [-3.083, -0.006, 7.874], [-4.615, -2.665, 7.88], [-0.007, -0.007, 7.902], [-6.12, -5.324, 9.691], [-1.532, -2.669, 9.758], [-4.631, -7.991, 9.765], [-3.063, -5.309, 9.77], [-4.617, -2.686, 9.787], [-0.016, -0.006, 9.819], [-4.606, -4.453, 10.346], [-1.488, -4.443, 10.361], [-6.167, -7.084, 10.377], [-3.106, -7.09, 10.391], [-3.073, -1.783, 10.416], [-6.159, -1.795, 10.424], [-1.037, -4.363, 12.183], [-6.038, -6.827, 12.238], [-3.378, -6.854, 12.238], [-3.105, -1.77, 12.284], [-6.153, -2.091, 12.309], [-4.74, -4.779, 12.477], [-4.705, -0.753, 13.547], [-1.697, -6.133, 13.595], [-1.492, -0.746, 13.645], [-2.424, -3.378, 13.783], [-4.473, -6.331, 14.79], [-4.381, -3.848, 15.116], [-6.05, -2.186, 15.562], [-6.619, -4.83, 15.631], [-7.01, -7.523, 15.827], [-2.377, -3.132, 16.491], [-1.827, -0.365, 16.498], [-2.753, -5.794, 16.674], [-4.733, -3.929, 17.529], [-5.17, -6.598, 17.522], [-4.213, -1.254, 17.539], [-1.034, -4.732, 18.414], [-1.596, -7.4, 18.447], [-0.558, -2.042, 18.449], [-3.448, -5.616, 19.296], [-2.449, -0.258, 19.353], [-2.962, -2.855, 19.382], [-5.859, -6.441, 20.242], [-4.792, -1.081, 20.328], [-5.388, -3.711, 20.326], [-2.215, -7.264, 21.161], [-1.208, -1.901, 21.217], [-1.695, -4.562, 21.145], [-3.045, -0.144, 22.287], [-3.579, -2.728, 22.09], [-4.122, -5.417, 22.066]]}, "structure_relaxed_in_r2scan": {"lattice_angstrom": [[-6.152, 0.0, 0.0], [-1.538, -7.991, 0.0], [-1.225, 1.901, 38.497]], "species": ["Pt", "Pt", "Pt", "Pt", "Pt", "Pt", "Ti", "Pt", "Pt", "Pt", "Pt", "Pt", "Si", "Si", "Si", "Si", "Si", "Si", "Si", "C", "C", "C", "C", "C", "C", "Si", "Si", "Si", "Si", "Si", "Si", "C", "C", "C", "C", "C", "C", "Si", "Si", "Si", "Si", "Si", "Si", "C", "C", "C", "C", "C", "C", "Si", "Si", "Si", "Si", "Si", "Si", "C", "C", "C", "C", "C", "C", "Si", "Si", "Si", "Si", "Si", "Si", "C", "C", "C", "C", "C", "C", "Si", "Si", "Si", "Si", "Si", "Si", "C", "C", "C", "C", "C", "C", "Si", "Si", "Si", "Si", "Si", "Si", "C", "C", "C", "C", "C", "C", "Si", "Si", "Si", "Si", "Si", "Si", "C", "C", "C", "C", "C", "C", "Si", "Si", "Si", "Si", "Si", "Si", "C", "C", "C", "C", "C", "C", "Si", "Si", "Si", "Si", "Si", "Pt", "Pt", "Pt", "Pt", "Pt", "Pt", "Si", "Pt", "Pt", "Pt", "Pt", "Pt", "Ti", "Pt", "Pt", "Pt", "Pt", "Pt", "Pt", "Pt", "Ti", "Pt", "Pt", "Pt", "Pt", "Pt", "Pt", "Pt", "Pt", "Ti", "Pt"], "cartesian_positions_angstrom": [[-4.199, -2.876, -15.483], [-3.734, -0.231, -15.492], [-4.617, -5.536, -15.386], [-7.257, -6.323, -14.732], [-6.552, -3.756, -14.555], [-6.138, -1.055, -14.122], [-3.504, -7.375, -13.91], [-1.925, -2.465, -12.812], [-2.798, -5.187, -12.782], [-4.551, -3.036, -12.729], [-5.514, -5.614, -12.72], [-3.725, -0.458, -12.597], [-7.336, -7.206, -12.512], [-1.573, -2.637, -10.493], [-3.07, -5.324, -10.441], [-4.605, -2.689, -10.43], [-6.079, -5.348, -10.402], [-3.131, -0.028, -10.375], [-1.547, -7.941, -10.321], [-6.163, -1.767, -9.843], [-1.502, -4.432, -9.846], [-3.124, -7.096, -9.776], [-3.088, -1.795, -9.734], [-4.584, -4.44, -9.731], [-6.153, -7.086, -9.678], [-1.528, -4.432, -7.911], [-6.158, -1.772, -7.907], [-3.1, -7.094, -7.875], [-3.08, -1.781, -7.863], [-4.603, -4.438, -7.858], [-6.155, -7.093, -7.829], [-6.15, -3.542, -7.265], [-1.539, -0.882, -7.258], [-1.554, -6.202, -7.253], [-3.062, -3.553, -7.246], [-4.623, -0.89, -7.246], [-4.618, -6.206, -7.218], [-3.069, -3.552, -5.353], [-1.537, -0.885, -5.358], [-1.545, -6.207, -5.354], [-6.153, -3.547, -5.361], [-4.619, -0.891, -5.352], [-4.614, -6.211, -5.34], [-1.535, -4.437, -4.719], [-6.155, -1.776, -4.72], [-6.157, -7.103, -4.722], [-4.614, -4.434, -4.72], [-3.076, -1.775, -4.723], [-3.076, -7.103, -4.717], [-1.538, -4.44, -2.832], [-6.152, -1.776, -2.832], [-6.152, -7.103, -2.832], [-4.614, -4.44, -2.832], [-3.076, -1.776, -2.832], [-3.076, -7.103, -2.832], [-6.152, -5.327, -2.209], [-4.614, -2.664, -2.209], [-3.076, 0.0, -2.209], [-3.076, -5.327, -2.209], [-1.538, -2.664, -2.209], [0.0, 0.0, -2.209], [-6.152, -5.327, -0.315], [-4.614, -2.664, -0.315], [-3.076, 0.0, -0.315], [-3.076, -5.327, -0.315], [-1.538, -2.664, -0.315], [0.0, 0.0, -0.315], [-1.538, -4.44, 0.315], [-6.152, -1.776, 0.315], [-6.152, -7.103, 0.315], [-4.614, -4.44, 0.315], [-3.076, -1.776, 0.315], [-3.076, -7.103, 0.315], [-1.538, -4.44, 2.203], [-6.152, -1.776, 2.203], [-6.152, -7.103, 2.203], [-4.614, -4.44, 2.203], [-3.076, -1.776, 2.203], [-3.076, -7.103, 2.203], [-3.076, -3.552, 2.826], [-1.538, -0.888, 2.826], [-1.538, -6.215, 2.826], [-6.152, -3.552, 2.826], [-4.614, -0.888, 2.826], [-4.614, -6.215, 2.826], [-3.078, -3.552, 4.716], [-1.541, -0.889, 4.722], [-1.543, -6.218, 4.721], [-6.153, -3.552, 4.72], [-4.618, -0.891, 4.718], [-4.618, -6.218, 4.724], [-1.542, -4.44, 5.347], [-6.155, -1.777, 5.361], [-6.159, -7.112, 5.355], [-4.613, -4.44, 5.35], [-3.081, -1.778, 5.355], [-3.08, -7.108, 5.363], [-1.543, -4.442, 7.229], [-4.61, -4.441, 7.235], [-6.168, -7.115, 7.241], [-3.086, -1.778, 7.24], [-6.159, -1.775, 7.251], [-3.081, -7.108, 7.256], [-6.153, -5.336, 7.827], [-3.072, -5.33, 7.868], [-1.548, -2.666, 7.864], [-3.091, -0.006, 7.875], [-4.621, -2.666, 7.876], [-0.015, -0.009, 7.908], [-6.132, -5.326, 9.697], [-1.543, -2.67, 9.75], [-4.647, -7.985, 9.764], [-3.072, -5.311, 9.771], [-4.624, -2.682, 9.78], [-0.031, -0.004, 9.83], [-4.614, -4.45, 10.349], [-1.5, -4.441, 10.356], [-6.183, -7.082, 10.393], [-3.123, -7.086, 10.406], [-3.082, -1.778, 10.412], [-6.17, -1.797, 10.427], [-1.062, -4.394, 12.174], [-6.098, -6.837, 12.268], [-3.419, -6.851, 12.249], [-3.122, -1.761, 12.277], [-6.154, -2.102, 12.302], [-4.781, -4.745, 12.478], [-4.725, -0.786, 13.557], [-1.777, -6.108, 13.624], [-1.484, -0.743, 13.641], [-2.395, -3.344, 13.768], [-4.463, -6.35, 14.79], [-4.344, -3.866, 15.092], [-6.018, -2.196, 15.592], [-6.603, -4.83, 15.618], [-6.965, -7.52, 15.824], [-2.366, -3.098, 16.464], [-1.773, -0.35, 16.501], [-2.731, -5.774, 16.686], [-4.712, -3.928, 17.522], [-5.152, -6.588, 17.515], [-4.17, -1.254, 17.511], [-1.012, -4.72, 18.407], [-1.567, -7.399, 18.437], [-0.547, -2.039, 18.434], [-3.425, -5.614, 19.29], [-2.43, -0.258, 19.341], [-2.952, -2.859, 19.375], [-5.842, -6.443, 20.24], [-4.772, -1.077, 20.306], [-5.365, -3.705, 20.314], [-2.188, -7.268, 21.139], [-1.185, -1.905, 21.203], [-1.655, -4.567, 21.138], [-3.012, -0.148, 22.257], [-3.569, -2.728, 22.069], [-4.079, -5.429, 22.064]]}}], "notes_on_the_results": {"notes": ["in 1 of its 2 cells the two crystals have mixed, so the interface isn't abrupt: the barrier there is that of the mixed layer found, and not of the contact's own crystal and face, and the interface energy includes the heat of that reaction, as far as this thin cell and short search let it go", "the search could add or remove atoms at the chemical potentials given, as if from a reservoir, and the interface energy includes what that gained; had the two crystals been their only source, with pure elements left over, the same cells would give 1.03 J/m², or less if those elements reacted in turn"]}, "run_times": ["structure search with the learned potential PET-MAD, 2 runs (157 to 198 atoms): 997 to 1,193 s each on 16 vCPUs (AMD EPYC).", "r²SCAN relaxation in our DFT code, 2 runs (157 to 198 atoms): 122 to 247 s each on 16 vCPUs (AMD EPYC, Intel Xeon).", "r²SCAN single point in our DFT code (198 atoms): 995 s on 16 vCPUs (AMD EPYC).", "r²SCAN single point in our DFT code (157 atoms): 185 s on 16 vCPUs (AMD EPYC)."]}